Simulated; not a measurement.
{"formula": "C25H35NO4", "space_group": "P1", "property": "band gap", "method": {"name": "HSE06, without phonons or spin–orbit coupling, but for the values that name the coupling", "program": "dft", "known_error": "In our tests on crystals of molecules or rare-gas atoms, HSE06's gap was 2 to 4.6 eV narrower than our G₀W₀'s and 3.8 narrower than one measured band gap, though 0.3 above one edge of absorption."}, "notes": ["Coordinates of k are in the reciprocal axes of the conventional cell."], "values": {"band_gap_eV": 4.54, "gap_type": "direct", "valence_top_at": "zone-boundary point k = (0, 0.5, −0.5)", "conduction_bottom_at": "zone-boundary point k = (0, 0.5, −0.5)", "least_direct_gap_eV": 4.54, "band_gap_with_spin_orbit_eV": 4.54}, "structure": {"cell": {"a": 7.763, "b": 7.785, "c": 9.89, "alpha": 91.95, "beta": 106.73, "gamma": 106.75}, "sites": [["C", "1a", 0, 0, 0], ["C", "1a", 0.0046, 0.0072, 0.1529], ["C", "1a", -0.0003, 0.026, 0.4339], ["C", "1a", 0.0232, 0.6363, 0.6418], ["C", "1a", 0.1345, 0.1498, 0.2535], ["C", "1a", 0.1327, 0.1581, 0.3936], ["C", "1a", 0.1085, 0.5339, 0.5577], ["C", "1a", 0.1301, 0.8963, 0.97], ["C", "1a", 0.1815, 0.7697, 0.7616], ["C", "1a", 0.2318, 0.6903, 0.1081], ["C", "1a", 0.2549, 0.6601, 0.502], ["C", "1a", 0.3378, 0.9775, 0.0577], ["C", "1a", 0.3376, 0.891, 0.7116], ["C", "1a", 0.3851, 0.2793, 0.9653], ["C", "1a", 0.3908, 0.8498, 0.1369], ["C", "1a", 0.4164, 0.7857, 0.6241], ["C", "1a", 0.5737, 0.4122, 0.9672], ["C", "1a", 0.5614, 0.9145, 0.5685], ["C", "1a", 0.6448, 0.2091, 0.1341], ["C", "1a", 0.7044, 0.4085, 0.1156], ["C", "1a", 0.6871, 0.4219, 0.5716], ["C", "1a", 0.8693, 0.509, 0.6943], ["C", "1a", 0.876, 0.8718, 0.1945], ["C", "1a", 0.8731, 0.8817, 0.334], ["C", "1a", 0.9355, 0.3643, 0.7752], ["H", "1a", -0.0046, 0.0348, 0.5425], ["H", "1a", -0.0041, 0.4412, 0.4698], ["H", "1a", 0.051, 0.1381, 0.9754], ["H", "1a", 0.066, 0.4232, 0.863], ["H", "1a", 0.1766, 0.4495, 0.6272], ["H", "1a", 0.2328, 0.2582, 0.2221], ["H", "1a", 0.2336, 0.2701, 0.4706], ["H", "1a", 0.1885, 0.7421, 0.4287], ["H", "1a", 0.2429, 0.6953, 0.8443], ["H", "1a", 0.2796, 0.9837, 0.6455], ["H", "1a", 0.3106, 0.3477, 1.0161], ["H", "1a", 0.2925, 0.2151, 0.8592], ["H", "1a", 0.3096, 0.5826, 0.4397], ["H", "1a", 0.4522, 0.9728, 0.8041], ["H", "1a", 0.4859, 0.7018, 0.6939], ["H", "1a", 0.5282, 0.861, 0.209], ["H", "1a", 0.4922, -0.0117, 0.4892], ["H", "1a", 0.5626, 0.5463, 0.9473], ["H", "1a", 0.5762, 0.3399, 0.6113], ["H", "1a", 0.6304, 0.8406, 0.5167], ["H", "1a", 0.6243, 0.3637, 0.8856], ["H", "1a", 0.6656, 0.184, 0.245], ["H", "1a", 0.634, 0.5238, 0.515], ["H", "1a", 0.6748, 0.4865, 0.1955], ["H", "1a", 0.6703, 1.0145, 0.6533], ["H", "1a", 0.7191, 0.1344, 0.0888], ["H", "1a", 0.7075, 0.332, 0.4944], ["H", "1a", 0.7709, 0.7759, 0.3646], ["H", "1a", 0.7755, 0.7625, 0.1153], ["H", "1a", 0.8545, 0.4616, 0.1261], ["H", "1a", 0.8216, 0.8866, 0.8176], ["H", "1a", 0.8295, 0.2875, 0.8213], ["H", "1a", 0.8365, 0.5927, 0.7686], ["H", "1a", 0.9583, 0.2673, 0.7049], ["H", "1a", 0.9552, 0.7188, 0.5703], ["O", "1a", 0.0762, 0.7196, 0.0105], ["O", "1a", 0.0973, 0.8849, 0.8227], ["O", "1a", 0.2142, 0.5436, 0.1507], ["O", "1a", 0.8122, 0.9139, 0.9109], ["N", "1a", 0.4425, 0.1437, 0.0526]], "relaxed_in": "r²SCAN+rVV10", "starting_structure": "a measured one from the Crystallography Open Database"}, "ground_state": {"method": "r²SCAN+rVV10", "program": "dft", "energy_above_hull_meV_per_atom": 133, "band_gap_eV": 3.69, "magnetic_order": "none"}, "notes_on_the_results": {"notes": ["Spin–orbit coupling doesn't change the gap in r²SCAN on this structure, and so is taken not to change HSE06's.", "The remaining notes are on the crystal's structure and ground state.", "Its volume ends 8% smaller than in the measured structure from which it began. The calculation leaves out thermal and zero-point expansion."]}, "run_times": {"this_property": ["HSE06 single point with band energies (65 atoms, 12 k-points, bands at 6 k-points): 45 s on 16 vCPUs (AMD EPYC).", "r²SCAN single point, 2 runs (65 atoms): 8 s (18 k-points) and 23 s (80 k-points) on 16 vCPUs (AMD EPYC).", "r²SCAN single point with band energies, 2 runs (65 atoms, 18 k-points): 33 s (bands at 47 k-points) and 41 s (bands at 106 k-points) on 16 vCPUs (AMD EPYC).", "r²SCAN+SOC single point with band energies (65 atoms, 18 k-points, with a search for the band edges over many further k-points): 3.9 min on 16 vCPUs (Intel Xeon).", "Together these used 1.7 vCPU-hours.", "Of these, the runs added for a study of the band edges with spin–orbit coupling (methods run: r²SCAN, r²SCAN+SOC) used 90 vCPU-minutes.", "A calculation may also rest on runs that weren't added for it."]}}